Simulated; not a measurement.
{"formula": "Mg3In12Sn", "space_group": "P4/mmm", "property": "orbital make-up of the electronic states", "method": {"name": "r²SCAN, with Löwdin's projections of the states", "program": "our DFT code", "known_error": "In our tests on 61 crystals, our DFT code and VASP agreed within 0.05 eV on a centre and 1 point on a share nine times in ten, but another choice of orbitals often changes a share by 10 to 60% of itself, and typically moves a centre by 0.1 eV, or by 0.3 for an early metal's d and 0.7 for a metal's p."}, "notes": ["Our DFT code projects the states on free atoms' orbitals, made orthogonal by Löwdin's method, and our own script averages over energy, so counts and shares are approximate.", "A shell's centre is the mean energy of the middle 80% of its filled states, over all its element's atoms, and its marks are the means around their 10% and 90% points. Its count includes its share of the bonds, so a formally empty shell has one too.", "Energies are from the Fermi level, and states are counted down to −17 eV. A shell may have gaps between its marks, so its centre is a mean and needn't be a level. Weight in a distant band can pull a mark far out, and the centre too.", "Densities of states are of both spins, and are converged to about 5%, except beside narrow peaks and in dips. Those at the Fermi level are averaged over about 0.1 eV, so beside a steep edge they take in its tail.", "The rest of the states lies in shells that aren't named, such as most elements' outer s, or in no orbital, as between the atoms. Most metals' empty p shells aren't projected on, so their neighbours' counts and shares take in part of that weight.", "These states are calculated without spin–orbit coupling, which would split In 5p and Sn 5p."], "values": {"filled_shells": {"In 5s": {"electrons_per_atom": 1.3, "centre_eV": -4.82, "lower_mark_eV": -8.6, "upper_mark_eV": -1.0}, "In 5p": {"electrons_per_atom": 2.0, "centre_eV": -3.51, "lower_mark_eV": -7.8, "upper_mark_eV": -0.6}, "Sn 5s": {"electrons_per_atom": 1.6, "centre_eV": -6.37, "lower_mark_eV": -9.5, "upper_mark_eV": -1.7}, "Sn 5p": {"electrons_per_atom": 2.2, "centre_eV": -3.19, "lower_mark_eV": -7.3, "upper_mark_eV": -0.6}}, "states_at_the_fermi_level_per_eV_per_atom": 0.4, "mean_states_per_eV_per_atom_in_ranges_from_the_fermi_level": {"−1.5 to 0 eV": 0.41, "−0.3 to 0 eV": 0.38, "0 to 0.3 eV": 0.42, "0 to 1.5 eV": 0.44}, "shares_at_the_fermi_level_percent": {"In 5p": 57, "In 5s": 24, "Sn 5p": 6, "Sn 5s": 1, "the rest": 11}, "states_at_the_fermi_level_per_eV_per_atom_of_its_element": {"In 5s": 0.13, "In 5p": 0.3, "Sn 5s": 0.094, "Sn 5p": 0.4}}, "structure": {"cell": {"a": 4.581, "c": 18.993}, "sites": [["Mg", "1a", 0, 0, 0], ["Mg", "2g", 0, 0, 0.2436], ["In", "1c", 0.5, 0.5, 0], ["In", "1d", 0.5, 0.5, 0.5], ["In", "2h", 0.5, 0.5, 0.2442], ["In", "4i", 0, 0.5, 0.1221], ["In", "4i", 0, 0.5, 0.3674], ["Sn", "1b", 0, 0, 0.5]], "relaxed_in": "r²SCAN", "starting_structure": "a calculated one from the Alexandria database"}, "ground_state": {"method": "r²SCAN", "program": "our DFT code", "energy_above_hull_meV_per_atom": 48, "magnetic_order": "none"}, "notes_on_the_results": {"notes": ["Within 1.5 eV of the Fermi level the density of states, per eV and atom and averaged over about 0.1 eV, is highest (0.47) at +0.75 eV. Within 1.5 eV of the Fermi level it is lowest (0.38) at −0.25 eV."]}, "run_times": {"this_property": ["Our DFT code, r²SCAN single point with density of states (16 atoms, 192 k-points, 784-point k-mesh for the density of states): 30 s on 16 vCPUs (AMD EPYC)."]}}